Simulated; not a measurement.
{"material": "Cu(111) on C(111) (diamond structure)", "family": "metal films on covalent crystals", "design": {"metal": "Cu(111)", "substrate": "diamond(111)"}, "interface": "Cu(111) on C(111) (diamond structure)", "metal_structure": "fcc", "model": "A clean film on a clean face, at 0 K. It is strained to a common cell with at least six of its atoms to a layer, and never to a smaller one or a multiple of that, even where the two lattices match, so it usually meets the face at many different sites. The work of adhesion is the work to part them, or twice the metal's surface energy if that is less. The contact angle follows from it by the Young–Dupré equation.", "method": "r²SCAN+rVV10 with PAW at 450 eV, in the DFT code. The learned potential PET-MAD searched for the face's reconstruction and the film's placing, and DFT relaxed the lowest that it found, with the ceramic's lower half held and the film's outer layers rigid. There is no dipole correction. The ceramic's surface energy is for a slab 32 Å thick, with four times the layers of the one under the film and all its atoms free, by r²SCAN+rVV10, with its own PAW datasets and a smooth cutoff centred on 450 eV, with a dipole correction and 0.05 eV of smearing. A slab half as thick gives the same within 1%. Each material's crystal, the ceramic's surface energy, the metal's and an insulator's band edges were calculated once beforehand, and aren't among this design's timed runs. The crystals and edges are from the DFT code, and a surface energy whose method isn't given above is from the DFT code.", "check_against_measurements": {"summary": "This method failed its check. The work of adhesion was compared with published wetting, mostly read at second hand. Nearly all is of liquid drops, whose works were divided by 0.78, the median ratio of the liquids' measured tensions to the calculated surface energies. On 27 pairs, changes were 0.65 J/m² off, where 0.45 was allowed and predicting none gives 0.61, and the values were 0.7 J/m² too high on average, perhaps because the measured faces were oxidised. Changes of metal on one crystal were 0.44 off, against 0.70, and changes of crystal 0.92, against 0.36. The angle was not scored, and the height and the barrier are unchecked. Only six of the listed crystals were compared, and no film of Sb, Bi or a compound.", "properties": {}}, "caution": "Some of these results are doubtful; see the notes after them.", "work_of_adhesion_J_per_m2": 1.37, "work_to_part_J_per_m2": 1.37, "work_to_part_before_sides_relax_J_per_m2": 1.74, "work_to_part_by_PET_MAD_J_per_m2": 0.89, "given_back_as_sides_relax_J_per_m2": {"film": 0.04, "ceramic": 0.33}, "contact_angle_degrees": 105, "metal_surface_energy_J_per_m2": 1.85, "ceramic_surface_energy_mean_of_both_faces_J_per_m2": 4.15, "first_layer_above_highest_ceramic_atom_angstrom": 2.01, "first_layer_to_nearest_ceramic_atom": {"Cu–C": {"least_angstrom": 2.05, "mean_angstrom": 2.34, "film_atoms": 10, "film_atoms_near_the_least": 7, "near_means_within_angstrom": 0.35}}, "in_the_top_angstrom_of_a_cell_of_the_bare_face": "4 C", "area_angstrom2": 54.8, "film_principal_strains": [0.0586, -0.0568], "angle_as_laid_between_film_shortest_in_plane_bond_and_face_shortest_repeat_degrees": 21.1, "k_mesh": [4, 3, 1], "electron_barrier_with_HSE06_edges_eV": 3.81, "ceramic_HSE06_gap_on_its_mesh_eV": 5.34, "barrier_range_over_the_middle_atoms_eV": 0.31, "barrier_definition": "The bulk's HSE06 conduction edge, lined up on the electrostatic potential at the slab's middle atoms, less the slab's r²SCAN+rVV10 Fermi level. The range is the span of those atoms' line-ups. That span is between single sites of a thin, relaxed slab, and isn't the mean's error. In 173 test designs the innermost atoms alone moved the mean by at most about 0.25 eV.", "bulk_HSE06_and_r2SCAN_edges_seconds_on_16_CPUs": 7, "structure_relaxed_by_PET_MAD": {"cell_angstrom": [[6.29, 2.179, 0.0], [-0.0, 8.715, 0.0], [0.0, 0.0, 26.388]], "elements": ["C", "C", "C", "C", "C", "C", "C", "C", "C", "C", "C", "C", "C", "C", "C", "C", "C", "C", "C", "C", "C", "C", "C", "C", "C", "C", "C", "C", "C", "C", "C", "C", "C", "C", "C", "C", "C", "C", "C", "C", "C", "C", "C", "C", "C", "C", "C", "C", "C", "C", "C", "C", "C", "C", "C", "C", "C", "C", "C", "C", "C", "C", "C", "C", "C", "C", "C", "C", "C", "C", "C", "C", "C", "C", "C", "C", "C", "C", "C", "C", "Cu", "Cu", "Cu", "Cu", "Cu", "Cu", "Cu", "Cu", "Cu", "Cu", "Cu", "Cu", "Cu", "Cu", "Cu", "Cu", "Cu", "Cu", "Cu", "Cu", "Cu", "Cu", "Cu", "Cu", "Cu", "Cu", "Cu", "Cu", "Cu", "Cu", "Cu", "Cu", "Cu", "Cu", "Cu", "Cu", "Cu", "Cu", "Cu", "Cu"], "positions_angstrom": [[3.088, 1.123, 5.502], [4.346, 3.302, 5.502], [5.604, 5.48, 5.502], [0.572, 5.48, 5.502], [1.83, 7.659, 5.502], [5.7, 9.783, 6.195], [0.668, 1.068, 6.195], [1.926, 3.247, 6.195], [3.184, 5.425, 6.195], [4.442, 7.604, 6.195], [1.863, 9.094, 5.5], [3.121, 2.557, 5.5], [4.379, 4.736, 5.5], [5.637, 6.915, 5.5], [0.605, 6.915, 5.5], [4.274, 9.154, 6.2], [5.532, 2.618, 6.2], [0.5, 2.618, 6.2], [1.758, 4.796, 6.2], [3.016, 6.975, 6.2], [1.195, 0.762, 7.734], [2.453, 2.941, 7.734], [3.711, 5.12, 7.734], [4.969, 7.299, 7.734], [6.227, 9.478, 7.734], [3.811, 9.421, 7.754], [5.069, 2.884, 7.754], [0.037, 2.884, 7.754], [1.295, 5.063, 7.754], [2.553, 7.242, 7.754], [0.0, 0.0, 8.259], [1.258, 2.179, 8.259], [2.516, 4.358, 8.259], [3.774, 6.537, 8.259], [5.032, 8.715, 8.259], [2.516, 8.715, 8.259], [3.774, 2.179, 8.259], [5.032, 4.358, 8.259], [-0.0, 4.358, 8.259], [1.258, 6.537, 8.259], [-0.003, 0.001, 9.911], [1.254, 2.181, 9.91], [2.514, 4.359, 9.909], [3.772, 6.538, 9.91], [5.029, 8.718, 9.91], [2.508, 8.72, 9.742], [3.765, 2.183, 9.743], [5.024, 4.362, 9.741], [-0.007, 4.363, 9.74], [1.252, 6.541, 9.744], [2.564, 1.424, 10.316], [3.824, 3.601, 10.313], [5.085, 5.781, 10.314], [0.052, 5.782, 10.314], [1.31, 7.959, 10.315], [4.982, 10.196, 10.338], [6.242, 3.659, 10.34], [1.21, 3.662, 10.337], [2.47, 5.838, 10.341], [3.725, 8.018, 10.339], [1.911, 1.793, 12.677], [3.174, 3.982, 12.648], [4.463, 6.151, 12.695], [5.683, 8.338, 12.63], [0.652, 8.331, 12.654], [4.496, 1.763, 11.853], [5.755, 3.94, 11.845], [0.732, 3.932, 11.838], [1.99, 6.118, 11.857], [3.243, 8.294, 11.845], [0.607, 1.095, 12.677], [1.877, 3.266, 12.658], [3.159, 5.441, 12.648], [4.406, 7.635, 12.652], [5.667, 9.804, 12.623], [3.069, 1.13, 11.848], [4.327, 3.313, 11.839], [5.589, 5.492, 11.831], [0.562, 5.483, 11.85], [1.814, 7.67, 11.841], [7.82, 13.993, 14.713], [5.996, 12.435, 14.733], [10.397, 13.112, 14.855], [8.495, 11.627, 14.749], [7.183, 16.358, 14.836], [5.288, 14.79, 14.706], [9.682, 15.5, 14.663], [6.595, 18.769, 14.684], [11.001, 19.366, 14.641], [9.06, 17.917, 14.856], [9.244, 14.006, 16.792], [7.376, 12.495, 16.801], [5.516, 10.953, 16.804], [9.914, 11.578, 16.752], [8.648, 16.393, 16.796], [6.726, 14.866, 16.764], [11.132, 15.505, 16.739], [7.977, 18.82, 16.79], [6.096, 17.29, 16.785], [10.548, 17.912, 16.802], [10.687, 14.045, 18.832], [8.8, 12.52, 18.832], [6.913, 10.995, 18.832], [5.026, 9.47, 18.832], [10.058, 16.442, 18.832], [8.171, 14.917, 18.832], [6.284, 13.392, 18.832], [9.429, 18.839, 18.832], [7.542, 17.314, 18.832], [5.655, 15.788, 18.832], [7.752, 13.61, 20.888], [5.865, 12.084, 20.888], [10.268, 12.738, 20.888], [8.381, 11.213, 20.888], [7.123, 16.006, 20.888], [5.236, 14.481, 20.888], [9.639, 15.135, 20.888], [6.494, 18.403, 20.888], [10.897, 19.057, 20.888], [9.01, 17.532, 20.888]]}, "structure_relaxed_by_DFT": {"cell_angstrom": [[6.29, 2.179, 0.0], [-0.0, 8.715, 0.0], [0.0, 0.0, 26.388]], "elements": ["C", "C", "C", "C", "C", "C", "C", "C", "C", "C", "C", "C", "C", "C", "C", "C", "C", "C", "C", "C", "C", "C", "C", "C", "C", "C", "C", "C", "C", "C", "C", "C", "C", "C", "C", "C", "C", "C", "C", "C", "C", "C", "C", "C", "C", "C", "C", "C", "C", "C", "C", "C", "C", "C", "C", "C", "C", "C", "C", "C", "C", "C", "C", "C", "C", "C", "C", "C", "C", "C", "C", "C", "C", "C", "C", "C", "C", "C", "C", "C", "Cu", "Cu", "Cu", "Cu", "Cu", "Cu", "Cu", "Cu", "Cu", "Cu", "Cu", "Cu", "Cu", "Cu", "Cu", "Cu", "Cu", "Cu", "Cu", "Cu", "Cu", "Cu", "Cu", "Cu", "Cu", "Cu", "Cu", "Cu", "Cu", "Cu", "Cu", "Cu", "Cu", "Cu", "Cu", "Cu", "Cu", "Cu", "Cu", "Cu"], "positions_angstrom": [[3.088, 1.123, 5.502], [4.346, 3.302, 5.502], [5.604, 5.48, 5.502], [0.572, 5.48, 5.502], [1.83, 7.659, 5.502], [5.7, 9.783, 6.195], [0.668, 1.068, 6.195], [1.926, 3.247, 6.195], [3.184, 5.425, 6.195], [4.442, 7.604, 6.195], [1.863, 9.094, 5.5], [3.121, 2.557, 5.5], [4.379, 4.736, 5.5], [5.637, 6.915, 5.5], [0.605, 6.915, 5.5], [4.274, 9.154, 6.2], [5.532, 2.618, 6.2], [0.5, 2.618, 6.2], [1.758, 4.796, 6.2], [3.016, 6.975, 6.2], [1.195, 0.762, 7.734], [2.453, 2.941, 7.734], [3.711, 5.12, 7.734], [4.969, 7.299, 7.734], [6.227, 9.478, 7.734], [3.811, 9.421, 7.754], [5.069, 2.884, 7.754], [0.037, 2.884, 7.754], [1.295, 5.063, 7.754], [2.553, 7.242, 7.754], [0.0, 0.0, 8.259], [1.258, 2.179, 8.259], [2.516, 4.358, 8.259], [3.774, 6.537, 8.259], [5.032, 8.715, 8.259], [2.516, 8.715, 8.259], [3.774, 2.179, 8.259], [5.032, 4.358, 8.259], [0.0, 4.358, 8.259], [1.258, 6.537, 8.259], [-0.001, -0.0, 9.908], [1.257, 2.179, 9.906], [2.516, 4.358, 9.906], [3.774, 6.537, 9.906], [5.031, 8.716, 9.908], [2.509, 8.719, 9.737], [3.766, 2.182, 9.739], [5.025, 4.361, 9.738], [-0.006, 4.361, 9.738], [1.253, 6.539, 9.74], [2.567, 1.422, 10.317], [3.827, 3.599, 10.315], [5.087, 5.779, 10.316], [0.056, 5.778, 10.318], [1.313, 7.957, 10.315], [4.982, 10.196, 10.343], [6.243, 3.658, 10.342], [1.211, 3.659, 10.34], [2.47, 5.837, 10.344], [3.725, 8.017, 10.34], [1.924, 1.784, 12.691], [3.186, 3.975, 12.655], [4.467, 6.146, 12.69], [5.684, 8.336, 12.632], [0.663, 8.324, 12.651], [4.504, 1.756, 11.848], [5.765, 3.934, 11.843], [0.744, 3.923, 11.838], [2.002, 6.111, 11.85], [3.253, 8.288, 11.837], [0.612, 1.088, 12.688], [1.877, 3.266, 12.673], [3.161, 5.443, 12.664], [4.402, 7.635, 12.664], [5.667, 9.8, 12.64], [3.068, 1.129, 11.837], [4.329, 3.311, 11.836], [5.594, 5.489, 11.829], [0.569, 5.479, 11.846], [1.816, 7.667, 11.832], [7.824, 13.982, 14.69], [5.981, 12.425, 14.691], [10.379, 13.11, 14.815], [8.49, 11.613, 14.681], [7.19, 16.35, 14.795], [5.298, 14.8, 14.682], [9.694, 15.496, 14.629], [6.593, 18.76, 14.651], [10.984, 19.387, 14.606], [9.059, 17.908, 14.787], [9.23, 14.012, 16.763], [7.372, 12.493, 16.762], [5.508, 10.956, 16.765], [9.895, 11.582, 16.712], [8.643, 16.398, 16.759], [6.72, 14.871, 16.734], [11.118, 15.51, 16.706], [7.967, 18.815, 16.738], [6.079, 17.293, 16.74], [10.531, 17.916, 16.765], [10.686, 14.065, 18.789], [8.799, 12.54, 18.789], [6.912, 11.014, 18.789], [5.025, 9.489, 18.789], [10.057, 16.462, 18.789], [8.17, 14.936, 18.789], [6.283, 13.411, 18.789], [9.428, 18.858, 18.789], [7.541, 17.333, 18.789], [5.654, 15.808, 18.789], [7.751, 13.629, 20.844], [5.864, 12.104, 20.844], [10.267, 12.758, 20.844], [8.38, 11.232, 20.844], [7.122, 16.026, 20.844], [5.235, 14.501, 20.844], [9.638, 15.154, 20.844], [6.493, 18.423, 20.844], [10.896, 19.076, 20.844], [9.009, 17.551, 20.844]]}, "notes_on_the_results": {"warnings": ["The film lies on a thinner slab than the surface energy is for, and wasn't tried on a thicker one."]}, "run_times": ["search of a film's placings with PET-MAD (120 atoms): 79 s on 16 vCPUs (AMD EPYC).", "r²SCAN+rVV10 relaxation of a slab, 5 runs (40 to 120 atoms): 47 to 259 s each on 16 vCPUs (AMD EPYC, Intel Xeon).", "r²SCAN+rVV10 levels of a slab (120 atoms): 72 s on 16 vCPUs (Intel Xeon)."]}